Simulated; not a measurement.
{"formula": "BaAg2Ta2O7", "space_group": "I4/mmm", "property": "band gap", "method": {"name": "HSE06, without phonons or spin–orbit coupling, but for the values that name the coupling", "program": "dft", "known_error": "In our tests on 25 oxides of early transition metals to which it gave 2 to 4 eV, HSE06 missed the measured gap, mostly an edge of absorption, by 0.4 eV on average, and was usually too wide."}, "notes": ["HSE06's band edges were sought on its k-mesh, at points where the ground state's bands lie at or near their edges, and where its own levels pointed to a narrower gap. So a place that symmetry doesn't fix is usually taken from those bands, and is only rough.", "The change that spin–orbit coupling makes to the gap is from HSE06 made self-consistent with it.", "Coordinates of k are in the reciprocal axes of the conventional cell."], "values": {"band_gap_eV": 2.76, "gap_type": "indirect", "valence_top_at": "near k = (0.32, 0, 1)", "conduction_bottom_at": "Γ", "least_direct_gap_eV": 2.98, "least_direct_gap_at": "Γ", "band_gap_with_spin_orbit_eV": 2.72, "least_direct_gap_with_spin_orbit_eV": 2.9}, "structure": {"cell": {"a": 3.998, "c": 21.282}, "sites": [["Ag", "4d", 0, 0.5, 0.25], ["Ba", "2a", 0, 0, 0], ["Ta", "4e", 0, 0, 0.3997], ["O", "2b", 0, 0, 0.5], ["O", "4e", 0, 0, 0.3109], ["O", "8g", 0, 0.5, 0.0928]], "relaxed_in": "r²SCAN", "starting_structure": "a calculated one from the Alexandria database"}, "ground_state": {"method": "r²SCAN", "program": "dft", "energy_above_hull_meV_per_atom": 71, "band_gap_eV": 1.57, "band_gap_with_spin_orbit_eV": 1.53, "magnetic_order": "none"}, "run_times": {"this_property": ["HSE06 single point with band energies, 2 runs (12 atoms): 8 s (25 k-points, bands at 1 k-point) and 15 s (64 k-points, bands at 3 k-points) on 16 vCPUs (AMD EPYC).", "HSE06+SOC single point with band energies (12 atoms, 25 k-points, bands at 1 k-point): 34 s on 16 vCPUs (AMD EPYC).", "Together these used 15 vCPU-minutes."]}}